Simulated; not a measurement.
{"formula": "CeSeCl", "space_group": "P2_1/c", "property": "band gap", "method": {"name": "HSE06, without phonons or spin–orbit coupling", "program": "dft", "known_error": "We have no test on such magnets, and in our tests on 44 magnetic insulators of 3d metals HSE06 missed the measured gap by 0.7 eV on average."}, "notes": ["The least direct gap is taken within one spin.", "HSE06's band edges were sought on its k-mesh, at points where the ground state's bands lie at or near their edges, and where its own levels pointed to a narrower gap. So a place that symmetry doesn't fix is usually taken from those bands, and is only rough.", "Coordinates of k are in the reciprocal axes of the conventional cell.", "The remaining notes are on the crystal's structure and ground state.", "r²SCAN leaves the 4f electron of trivalent Ce at the Fermi level, which can make an insulator a metal. A partly filled 4f shell has several states in r²SCAN, and a calculation can end in one that is up to 0.1 eV per atom above the lowest.", "r²SCAN+rVV10 can choose the wrong magnetic order, or give one to a crystal that really has none."], "caution": "The crystal's structure or ground state is in some doubt; see the notes after the results.", "values": {"band_gap_eV": 3.18, "gap_type": "indirect", "valence_top_at": "zone-boundary point k = (0, 0.5, 0)", "conduction_bottom_at": "near k = (0.5, 0.32, 0)", "least_direct_gap_eV": 3.24, "least_direct_gap_at": "near k = (0.5, 0.32, 0)"}, "structure": {"cell": {"a": 7.021, "b": 7.069, "c": 7.304, "beta": 101.97}, "sites": [["Ce", "4e", 0.1998, 0.0488, 0.2947], ["Se", "4e", 0.0699, 0.7462, 0.5143], ["Cl", "4e", 0.4466, 0.186, 0.643]], "relaxed_in": "r²SCAN+rVV10", "starting_structure": "a calculated one, made by putting other elements into a structure from the Materials Project or the Crystallography Open Database and relaxing it with the learned potential PET-OMat"}, "ground_state": {"method": "r²SCAN+rVV10", "program": "dft", "energy_above_hull_meV_per_atom": 50, "band_gap_eV": 0.89, "magnetic_order": "ferromagnetic", "kind_of_order_is_decided_in_this_method": false}, "notes_on_the_results": {"notes": ["Both edges belong to the majority spin.", "The remaining notes are on the crystal's structure and ground state.", "The crystal lies 50 meV per atom above another structure of this formula, one built by analogy with a form of LaSeCl, in space group Pnma.", "The magnetic order is undecided, since the lowest states are too close to rank with confidence."]}, "run_times": {"this_property": ["HSE06 single point with band energies (12 atoms, 3×3×3 k-mesh, bands at 10 k-points, spin-polarised): 25 min on 16 vCPUs (AMD EPYC)."]}}